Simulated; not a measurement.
{"formula": "NiIr3B3", "space_group": "R-3", "property": "electric field gradients and quadrupole couplings", "method": {"name": "r²SCAN", "program": "our DFT code", "known_error": "These runs use's own PAW data, which differ from the ground state's."}, "notes": ["The gradients are for atoms at rest. Vzz is the tensor's principal value of largest size. A coupling is the size of eQVzz/h, for the isotope's tabulated quadrupole moment Q (Stone, IAEA, INDC(NDS)-0833, 2021).", "Spin–orbit coupling is left out, which can move the gradients at and beside Ir. In our tests it moved some heavy elements' by next to nothing, and Bi's in Bi₂Se₃ by over half."], "caution": "Some of these results are doubtful; see the notes after them.", "values": {"sites": {"Ni": {"Vzz_1e21_V_per_m2": -0.95, "asymmetry": 0.0, "isotope": "61Ni", "quadrupole_coupling_size_MHz": 3.71, "highest_NQR_line_MHz": 1.86}, "Ir": {"Vzz_1e21_V_per_m2": 14.3, "asymmetry": 0.86, "Vzz_axis": "at 58° to its shortest bond (to B)", "isotope": "191Ir", "quadrupole_coupling_size_MHz": 283, "highest_NQR_line_MHz": 158}, "B": {"Vzz_1e21_V_per_m2": 0.68, "asymmetry": 0.41, "isotope": "11B", "quadrupole_coupling_size_MHz": 0.663, "highest_NQR_line_MHz": 0.34}}}, "structure": {"cell": {"a": 6.245, "c": 13.623}, "sites": [["Ni", "6c", 0, 0, 0.1702], ["Ir", "18f", 0.009, 0.3059, 0.6004], ["B", "18f", 0.008, 0.3716, 0.4299]], "relaxed_in": "r²SCAN", "starting_structure": "a calculated one from the Alexandria database"}, "ground_state": {"method": "r²SCAN", "program": "our DFT code", "energy_above_hull_meV_per_atom": 50, "magnetic_order": "none"}, "notes_on_the_results": {"notes": ["By Löwdin's projections in our DFT code, Ir's d orbitals hold 7.84 electrons, and dxy + dx²−y² − (dxz + dyz)/2 − dz² is −0.11, with z along the axis of Vzz. These counts move charge from anions to cations, so they compare only between sites with like neighbours, and to about 0.03 electron. A positive imbalance makes Vzz more positive, but uneven p orbitals, which aren't counted, often outweigh it.", "The gradient at Ir is less sure than the known error says.", "The gradient at Ni is less sure than the known error says. In our repeats of gradients over 0.3 × 10²¹ V/m² that passed our other checks, our DFT code's and VASP's sizes differed by over a quarter at 17 of 48 sites of Ni, against 4% of the sites of most other elements.", "At Ni and B, a coarser mesh of k-points may change the gradient by up to a quarter, or by 0.04 × 10²¹ V/m² where it is small.", "Where the asymmetry is near 1, Vzz's sign and axis say little."]}, "run_times": {"this_property": ["Our DFT code, r²SCAN single point with electric field gradients (14 atoms, 11×11×11 k-mesh): 45 s on 4 vCPUs (Intel Xeon).", "Our DFT code, r²SCAN single point with electric field gradients on a coarser k-mesh as a check (14 atoms, 640 k-points): 51 s on 4 vCPUs (Intel Xeon).", "Our DFT code, r²SCAN single point (14 atoms, 640 k-points): 12 s on 16 vCPUs (AMD EPYC).", "Together these used 9.6 vCPU-minutes."]}}